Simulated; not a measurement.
{"formula": "Ca3WO6", "space_group": "R-3", "property": "surface energy and band edges", "of": {"face": "(1 1 -2 0)", "terminations": ["half a plane of O, with Ca at 0.08 Å, CaO2 at 0.60 Å, 2 O at 0.94 Å, 2 W at 1.54 Å, 2 O at 2.13 Å, CaO2 at 2.48 Å, Ca at 2.99 Å, 2 O at 3.11 Å and 2 Ca at 3.88 Å beneath it as cut", "half a plane of O, with 2 Ca at 0.73 Å, 2 O at 1.50 Å and Ca at 1.62 Å beneath it as cut"]}, "method": {"name": "r²SCAN on a slab, with HSE06 for the band edges that are marked so", "program": "dft", "known_error": "In our tests on ten faces, ionisation energies were on average 0.4 eV off in HSE06 and 0.8 in r²SCAN, and up to 1.1 and 1.7 too low (MgO), and seven faces' affinities 0.3 and 0.4 eV off on average, and up to 0.9 and 1.2; the surface energy is untested."}, "notes": ["The band edges are the crystal's own, and leave out the face's states in the gap, which either side may hold.", "The cut leaves half of one plane on each side, and a face that ends in a whole plane can have very different values.", "The cut breaks 15.2 Ca–O (2.30 to 2.44 Å) and 1.7 W–O (1.93 Å) bonds per nm², for the two new faces together.", "The slab's two sides differ, so its energy and stress are their means, and any pair of numbers is in the order of the terminations.", "The slab is bare and stoichiometric. A learned potential (PET-OMat) chose its cut and starting positions, from which r²SCAN relaxed it, with its middle held. A reconstruction may have been missed.", "The values leave out spin–orbit coupling.", "The remaining notes are on the crystal's structure and ground state.", "In a wide-gap oxide of Ti, V, Nb, Ta, Mo or W, the gap in r²SCAN is typically 0 to 15% below the measured edge of absorption, by our tests."], "values": {"mean_surface_energy_J_per_m2": 1.01, "ionisation_energy_eV": [5.91, 5.12], "electron_affinity_eV": [2.1, 1.3], "ionisation_energy_hse06_eV": [6.65, 5.84], "electron_affinity_hse06_eV": [1.75, 0.94], "filled_surface_states_above_valence_top_eV": 0.43, "mean_tensile_surface_stress_averaged_over_directions_N_per_m": 0.3, "outer_atoms_move_out_from_slab_middle_A": [{"O": 0.01}, {"O": -0.26}]}, "structure": {"cell": {"a": 9.358, "c": 10.968}, "sites": [["Ca", "18f", 0.0415, 0.2697, 0.2057], ["W", "3a", 0, 0, 0], ["W", "3b", 0, 0, 0.5], ["O", "18f", 0.0261, 0.1773, 0.896], ["O", "18f", 0.0275, 0.1852, 0.4039]], "relaxed_in": "r²SCAN", "starting_structure": "a calculated one from the Alexandria database", "slab": {"atoms": 100, "thickness_A": 23.4, "surface_cell": {"a": 6.52, "b": 9.09, "gamma": 92.4}}}, "ground_state": {"method": "r²SCAN", "program": "dft", "energy_above_hull_meV_per_atom": 0, "magnetic_order": "none"}, "run_times": {"this_property": ["The learned potential PET-OMat, first guess at the structure, which DFT may not use (20 atoms): 11 s on 4 vCPUs (AMD EPYC).", "The learned potential PET-OMat, screening and relaxations of candidate slabs, 4 runs (at most 128 atoms): from 2.7 min (1 face) to 12 min (14 faces) on 16 vCPUs, summing to 20 min.", "r²SCAN relaxation in a fixed cell, 6 runs (cell with vacuum): from 23 s (60 atoms, 6 k-points, 6 steps) to 98 s (180 atoms, 3 k-points, 6 steps) on 16 vCPUs (AMD EPYC), summing to 5.9 min.", "r²SCAN single point, 19 runs: from 11 s (40 atoms, 36 k-points) to 8.7 min (120 atoms, 36 k-points, cell with vacuum) on 16 vCPUs (AMD EPYC), summing to 36 min.", "r²SCAN single point, 4 runs (20 atoms): from 10 s (4×4×4 k-mesh) to 25 s (72 k-points) on 4 vCPUs (AMD EPYC), summing to 67 s.", "r²SCAN single point with band energies, 3 runs (cell with vacuum): from 94 s (100 atoms, 12 k-points, bands at 17 k-points) to 3.7 min (180 atoms, 4 k-points, bands at 11 k-points) on 16 vCPUs (AMD EPYC), summing to 8.0 min.", "r²SCAN single point with band energies, 2 runs (20 atoms, bands at 1 k-point): 7 s (3×3×3 k-mesh) and 10 s (32 k-points) on 4 vCPUs (AMD EPYC).", "HSE06 single point with band energies (20 atoms, 3×3×3 k-mesh, bands at 2 k-points): 20 s on 16 vCPUs (AMD EPYC).", "HSE06 single point, 3 runs (cell with vacuum): from 60 s (60 atoms, 4 k-points) to 2.9 min (120 atoms, 2 k-points) on 16 vCPUs (AMD EPYC), summing to 5.0 min.", "Together these used 20 vCPU-hours.", "These runs were for 6 cuts of its faces together."]}}